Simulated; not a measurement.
{"fragment": "Ir(C2H4)2(acac)", "formula": "IrC9H15O2", "covered_by": "CH3*, 10 in the cell, or 6.2 a nm²", "abbreviations": {"acac": "acetylacetonate, C5H7O2"}, "face": "Ir(111)", "about": "Part of a network of reactions for the thermal atomic layer deposition of Ir on itself. The slab was cut from the crystal at rev-vdW-DF2's lattice (a = 3.859 Å), and is 11.1 Å thick, with its lowest 67% of atoms held. In rev-vdW-DF2's tests of this slab with Cl, CO and an adatom, a finer k-mesh than the energies' moved an energy of adsorption by up to 0.02 eV (1.0%), a wider cell (where the site was the same) by 0.05 eV (2.3%), and more held layers by 0.06 eV (2.9%), where the percentages are of those energies' mean size.", "method": "Plane-wave PAW DFT in our DFT code. rev-vdW-DF2 made the structures and vibrations, from starts that learned potentials proposed, and r²SCAN+rVV10, optB88-vdW and RPBE are single points on those structures. optB88-vdW is close kin to rev-vdW-DF2, so their agreement shows little. RPBE has no dispersion, so it binds large fragments too weakly, to the slab and to each other. A star marks what is adsorbed. Energies are electronic, with no zero-point energy unless they say so. PET-MAD ran with D3 dispersion. The slab is Ir150, with its lowest 100 atoms held, in a cell of 1.61 nm² by 32.5 Å, with a dipole correction. Its k-mesh is 2×2 shifted for structures and 3×3 shifted for energies, which are extrapolated from a Gaussian smearing of 0.2 eV. Each energy had a search for lower electronic states. rev-vdW-DF2's also tested for a magnet, and the other methods have spin only where it found one. In a bond or a structure the slab's atoms are marked (s) and the layer's (l), and z is from the slab's highest atom under the layer alone. Atoms count as bonded within 1.22 times the sum of their covalent radii plus 0.1 Å, and hollows of different stacking aren't told apart. Wavenumbers are with the slab held still, so by the reduced mass the stretch of a bond to one of its atoms is too low, by up to about half where that atom is much the lighter. The layer is held still too, so the stretch of a heavy atom's bond to one of its light atoms can be several times too low. The layer's copies are spectators, and whatever the equation names is added to them. Every structure has that same count, which stay whole on the slab but are arranged anew, and its energy is taken against the layer alone, as its own search arranged it, which needn't be the lowest way. What is added can squeeze the spectators into the rest of a small cell, which can cost more than on a wide face at this coverage. Only a metal atom that is added, bare or in a complex, may bond to spectators, and not if one of its ligands is their like. Any other bond to one counts as another species, and so as another step. Whether such a layer would form, or last at a process's temperature, isn't tested here.", "the_layer_alone_in_rev-vdW-DF2": {"copies_by_their_bonds": {"C to 1 Ir": 10}}, "known_errors": ["Against 9 binding energies of H, O and small molecules on Ru, Rh and Ir, derived from measurements, the mean absolute error was 0.33 eV (29% of the mean size) in rev-vdW-DF2, 0.49 (43%) in r²SCAN+rVV10, 0.33 (29%) in optB88-vdW and 0.29 (25%) in RPBE. In rev-vdW-DF2, all of them were too strong. RPBE's error is mostly that of NH₃ and two alkanes, which it binds too weakly or not at all. In rev-vdW-DF2, 7 differences between them of over 0.2 eV (0.61 on average) were 25% off, and 100% had the right sign. So rev-vdW-DF2 missed our pass mark (0.2 eV and 25%, with differences under 50% off and 85% right in sign). Trends between faces are barely tested. No measured case had a halogen, a precursor or a large ligand, or was on Mo or a compound.", "In all 26 whole reactions that were checked against tabulated enthalpies (of metal halides, carbonyls and RuO₄), all four methods put the way from the gaseous precursor to the film too far uphill, by a mean 1.6 to 1.9 eV a molecule (47% to 57% of the mean size). Their spread doesn't show this error, and how it's shared among the steps is unknown.", "That check is of clean faces. Among spectators only two values were checked, water's binding among O on Ru and CO's barrier to burning among O on Rh (with 0.44 of a layer, against the measured 0.5), and the mean absolute error was 0.18 eV (20% of the mean size) in rev-vdW-DF2, 0.33 (37%) in r²SCAN+rVV10, 0.18 (21%) in optB88-vdW and 0.27 (30%) in RPBE. These are too few for a pass.", "A lower arrangement may exist. A fragment that is no step's reactant has seldom had such a start.", "Of 161 random states and tops on covered faces, a search twice as long from another seed found one lower by over 0.1 eV for 29 (18%), by 1.12 eV at most, and only a higher one for 25. It found one for 1 of the 2 that had none.", "In 14 random cases with no spin in the narrower cells, VASP's r²SCAN+rVV10 gave the saddles' heights over their two ends within 0.008 eV of this program's on average (1.0% of their mean size), and 0.04 eV at worst."], "search": "The learned potential PET-MAD relaxed 56 starts, and then 56 changes to the lowest. The starts brought the free molecule down onto the layer or into a hole in it, or took its poses from the clean face, so a lower form may lie behind a barrier. Another learned potential relaxed the lowest again. DFT relaxed 4 of the proposed structures.", "reaction": "Ir(C2H4)2(acac)(g) → Ir(C2H4)2(acac)*", "its_energy_eV": {"covered": {"rev-vdW-DF2": -0.72, "r²SCAN+rVV10": -0.86, "optB88-vdW": -0.98, "RPBE": 0.35, "range": "1.33 eV, 183% of their mean size (0.26 eV without RPBE)", "signs": "differ, but only by RPBE's"}, "clean": {"rev-vdW-DF2": -2.49, "r²SCAN+rVV10": -3.06, "optB88-vdW": -2.48, "RPBE": 0.33}}, "rise_from_the_clean_face_eV": {"rev-vdW-DF2": 1.76, "r²SCAN+rVV10": 2.2, "optB88-vdW": 1.5, "RPBE": 0.02, "range": "2.18 eV, 159% of their mean size (0.70 eV without RPBE)", "signs": "too near zero to tell"}, "in_rev-vdW-DF2": {"bonded": "it lies clear of the slab", "bonded_on_the_clean_face": "Ir to 3 Ir; C to 1 Ir (×2); O to 1 Ir", "bonds_to_the_slab_Å": "none, and the nearest contact is 4.59 Å", "own_bonds_Å": {"Ir1–C2": 2.11, "Ir1–C5": 2.11, "C2–C5": 1.42, "Ir1–C8": 2.11, "Ir1–C11": 2.11, "C8–C11": 1.42, "C14–C18": 1.5, "Ir1–O19": 2.04, "C18–O19": 1.29, "C18–C20": 1.4, "C20–C22": 1.4, "C22–C23": 1.5, "Ir1–O27": 2.04, "C22–O27": 1.29}, "bader_charge_e": 0.09, "bader_charges_e": {"Ir1": 0.81, "C2": -0.08, "C5": -0.09, "C8": -0.09, "C11": -0.08, "C14": 0.02, "C18": 0.74, "O19": -1.09, "C20": -0.06, "C22": 0.74, "C23": 0.02, "O27": -1.09}, "work_function_eV": {"the_layer_alone": 4.96, "with_it": 4.68}, "wavenumbers_cm-1": "18 22 31 34 59 68 70 93 97 105 106 154 157 183 199 216 228 259 264 284 429 435 450 457 526 532 537 619 653 677 745 772 791 812 822 916 925 928 941 959 980 994 1001 1003 1012 1017 1017 1182 1189 1189 1204 1214 1260 1346 1348 1379 1413 1416 1417 1424 1427 1440 1475 1486 1519 1524 2950 2951 2995 3005 3007 3007 3008 3008 3051 3056 3066 3069 3090 3092 3107", "to_the_nearest_spectators_Å": ["H17–H(l) 2.27", "H9–H(l) 2.33", "H10–H(l) 2.45"], "structure_Å": "Ir1 0.00 0.00 5.57; C2 1.67 -0.94 6.45; H3 1.35 -1.85 6.96; H4 2.28 -0.27 7.06; C5 1.81 -0.95 5.04; H6 2.53 -0.28 4.55; H7 1.58 -1.86 4.48; C8 0.85 1.87 5.08; H9 0.17 2.43 4.43; H10 1.88 1.81 4.72; C11 0.58 1.82 6.47; H12 1.40 1.70 7.19; H13 -0.31 2.31 6.87; C14 -2.43 -3.56 5.23; H15 -3.50 -3.72 5.01; H16 -2.18 -4.01 6.20; H17 -1.82 -4.07 4.47; C18 -2.08 -2.10 5.26; O19 -0.82 -1.86 5.43; C20 -3.09 -1.13 5.13; H21 -4.10 -1.50 4.98; C22 -2.93 0.26 5.21; C23 -4.14 1.15 5.12; H24 -5.05 0.60 4.85; H25 -3.96 1.94 4.37; H26 -4.30 1.66 6.08; O27 -1.82 0.90 5.39; H(l) -1.03 -4.39 2.36; H(l) -0.94 1.66 2.52; H(l) 2.74 1.20 2.50"}, "notes": ["Ir(C2H4)2(acac)* is bound differently on the clean face (Ir to 3 Ir; C to 1 Ir (×2); O to 1 Ir), so the two faces' values are of unlike states."], "doubts": ["Some of these results are doubtful; see the notes after them."], "notes_on_the_results": {"doubts": ["On PET-MAD 23 of 112 starts of Ir(C2H4)2(acac)* on the clean face broke up, so it may split as it lands. Its state is only the lowest that stayed whole."]}, "run_times": ["a search for a fragment's layers with the learned potential PET-MAD (250 atoms): 11,348 s on 16 vCPUs (AMD EPYC).", "anneals by molecular dynamics, and relaxations with a learned potential, and not DFT (190 atoms): 142 s on one shared H100.", "relaxations with a learned potential, and not DFT, 2 runs (190 to 217 atoms): 2 to 3 s each on one shared H100.", "rev-vdW-DF2 relaxation of a slab in our DFT code, 8 runs (190 to 217 atoms): 348 to 2,673 s each on 16 vCPUs (AMD EPYC, Intel Xeon).", "a run of our DFT code that needed more memory, 3 runs (190 atoms): 307 to 576 s each on 16 vCPUs (AMD EPYC).", "rev-vdW-DF2 single point on a slab in our DFT code, with a search for lower electronic states, 5 runs (190 to 217 atoms): 873 to 1,786 s each on 32 vCPUs (AMD EPYC, Intel Xeon).", "a search for a fragment's poses with the learned potential PET-MAD (177 atoms): 3,212 s on 16 vCPUs (AMD EPYC).", "a search for a fragment's poses among spectators with the learned potential PET-MAD (217 atoms): 2,975 s on 16 vCPUs (AMD EPYC).", "r²SCAN+rVV10 single point on a slab in our DFT code, with a search for lower electronic states, 2 runs (190 atoms): 597 to 1,022 s each on 16 vCPUs (AMD EPYC).", "optB88-vdW single point on a slab in our DFT code, with a search for lower electronic states, 2 runs (190 atoms): 299 to 308 s each on 16 vCPUs (AMD EPYC, Intel Xeon).", "RPBE single point on a slab in our DFT code, with a search for lower electronic states, 2 runs (190 atoms): 218 to 276 s each on 16 vCPUs (AMD EPYC).", "rev-vdW-DF2 single point on a slab in our DFT code, with a search for lower electronic states, 2 runs (190 atoms): 106 to 237 s each on 16 vCPUs (Intel Xeon).", "rev-vdW-DF2 force constants of an adsorbate by finite differences in our DFT code, 5 runs (217 atoms): 2,094 to 3,095 s each on 16 vCPUs (AMD EPYC, Intel Xeon).", "r²SCAN+rVV10 single point on a slab in our DFT code, with a search for lower electronic states, 2 runs (217 atoms): 426 to 457 s each on 32 vCPUs (AMD EPYC).", "optB88-vdW single point on a slab in our DFT code, with a search for lower electronic states, 2 runs (217 atoms): 153 to 180 s each on 32 vCPUs (Intel Xeon).", "RPBE single point on a slab in our DFT code, with a search for lower electronic states, 2 runs (217 atoms): 103 to 149 s each on 32 vCPUs (AMD EPYC).", "rev-vdW-DF2 relaxation with a molecule's height held in our DFT code, with the learned potential PET-MAD choosing the steps, 2 runs (217 atoms): 1,038 to 3,179 s each on 16 vCPUs (AMD EPYC, Intel Xeon)."]}